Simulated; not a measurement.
{"formula": "RbBiNiBr6", "space_group": "P312", "property": "band gap", "method": {"name": "HSE06, without phonons or spin–orbit coupling, but for the values that name the coupling", "program": "dft", "known_error": "In our tests on 44 magnetic insulators of 3d metals, HSE06 missed the measured gap, mostly an edge of absorption, by 0.7 eV on average, and was usually too wide."}, "notes": ["The least direct gap is taken within one spin.", "HSE06's band edges were sought on its k-mesh, at points where the ground state's bands lie at or near their edges, and where its own levels pointed to a narrower gap. So a place that symmetry doesn't fix is usually taken from those bands, and is only rough.", "Excitations within a partly filled d shell can absorb light far below this gap.", "That is with the moments along c, and is only an estimate, since a magnet's band edges may be other states in the two methods.", "Coordinates of k are in the reciprocal axes of the conventional cell.", "The remaining notes are on the crystal's structure and ground state.", "r²SCAN+U+rVV10 can choose the wrong magnetic order, or give one to a crystal that really has none."], "caution": "The crystal's structure or ground state is in some doubt; see the notes after the results.", "values": {"band_gap_eV": 3.45, "gap_type": "indirect", "valence_top_at": "near k = (0.16, 0.16, 0.46)", "conduction_bottom_at": "L", "least_direct_gap_eV": 3.48, "least_direct_gap_at": "near k = (0.19, 0.19, 0.49)", "band_gap_with_spin_orbit_eV": 3.27, "sizes_of_the_largest_moments_within_atomic_spheres_μB": {"Ni": 1.67}}, "structure": {"cell": {"a": 7.04, "c": 7.373}, "sites": [["Rb", "1a", 0, 0, 0], ["Bi", "1d", "1/3", "2/3", 0.5], ["Ni", "1f", "2/3", "1/3", 0.5], ["Br", "6l", 0.3826, 0.0312, 0.7093]], "relaxed_in": "r²SCAN+U+rVV10 (U = 2.4 eV on Ni)", "starting_structure": "a calculated one from the Alexandria database"}, "ground_state": {"method": "r²SCAN+U+rVV10", "program": "dft", "energy_above_hull_meV_per_atom": 50, "band_gap_eV": 2.67, "band_gap_with_spin_orbit_eV": 2.48, "magnetic_order": "ferromagnetic", "kind_of_order_is_decided_in_this_method": false}, "notes_on_the_results": {"notes": ["Both edges belong to the minority spin.", "The gap with spin–orbit coupling is HSE06's, less the 0.18 eV that the coupling takes from the gap in r²SCAN+U+rVV10 on this structure.", "The remaining notes are on the crystal's structure and ground state.", "The magnetic order is undecided, since the lowest states are too close to rank with confidence. The spins lie 7.0 Å or more apart and hardly couple, so they would be paramagnetic at all but the lowest temperatures."]}, "run_times": {"this_property": ["HSE06 single point with band energies (9 atoms, 3×3×3 k-mesh, bands at 5 k-points, spin-polarised): 24 s on 16 vCPUs (AMD EPYC)."]}}